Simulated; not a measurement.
{"formula": "Sr2MgGe2O7", "space_group": "P-42_1m", "property": "point defect", "of": {"defect": "Al on Mg's site"}, "method": {"name": "r²SCAN supercell at one k-point, searched from several starting structures in PBEsol, corrected for its size, and set against HSE06's band edges", "program": "VASP 6.6.1, with our DFT code for the band edges and the permittivity, and pydefect 0.10.1 for the correction", "known_error": "Twenty donors' levels were 0.15 eV from measured ones on average, but the seven deeper than 0.1 eV were 0.4 off and the worst 1.4; formation energies were 0.5 eV off for Schottky and Frenkel pairs, nearly all in halides, and a like calculation of neutral oxygen vacancies was 0.8 eV off."}, "notes": ["Charges from +1 to −1 were calculated, in a supercell of 48 atoms whose images lie 9.8 Å apart. There, at one mean-value k-point, away from Γ, VASP relaxed eleven defect structures with PBEsol, and then, with r²SCAN, the best at each charge that the defect held. A relaxation stops, often at its first step in the second functional, once it is predicted to gain under 4 meV more in the first or 8 meV in the second, and that gain is counted. One that runs out of steps may have up to 50 meV left. The size correction (after Kumagai and Oba) uses a static permittivity of 7.1 to 9.6 by axis.", "The remaining notes are on the crystal's structure and ground state.", "The gap in r²SCAN is typically 20 to 30% too narrow, by our tests."], "caution": "Some of these results are doubtful; see the notes after them.", "structure": {"cell": {"a": 8.175, "c": 5.318}, "sites": [["Sr", "4e", 0.1652, 0.6652, 0.4917], ["Mg", "2a", 0, 0, 0], ["Ge", "4e", 0.3572, 0.8572, 0.0505], ["O", "2c", 0, 0.5, 0.817], ["O", "4e", 0.3615, 0.8615, 0.7261], ["O", "8f", 0.0816, 0.1783, 0.7949]], "relaxed_in": "r²SCAN", "starting_structure": "a calculated one from the Materials Project"}, "values": {"host_band_gap_eV": 5.49, "stable_charges": null, "transition_levels": [{"charges": "+1/0", "above_valence_band_eV": null, "below_conduction_band_eV": null}, {"charges": "0/-1", "above_valence_band_eV": null, "below_conduction_band_eV": null}], "formation_energy_with_fermi_level_at_valence_band_top_eV": {"+1": -3.99, "0": null, "-1": 5.94}, "formation_energy_with_fermi_level_in_mid_gap_eV": -1.25, "growth_for_these_energies": {"favours_the_defect": "most", "chemical_potentials_from_elements_at_0_K_eV": {"Al": -4.04, "Mg": -3.22}, "in_equilibrium_with": ["elemental Ge", "solid SrGeO₃ from the Materials Project", "solid Sr₂Al₂GeO₇ (structure by analogy)", "solid SrMgGe₂O₆ (structure by analogy)"]}, "unpaired_electrons": {"+1": 0, "0": 1, "-1": 0}}, "ground_state": {"method": "r²SCAN", "program": "our DFT code", "energy_above_hull_meV_per_atom": 0, "magnetic_order": "none"}, "notes_on_the_results": {"notes": ["Aligned by the mean electrostatic potential, HSE06's valence-band top lies 0.80 eV below r²SCAN's, and its conduction-band bottom 0.30 eV above r²SCAN's, whose gap is 4.39 eV with the supercell's settings. Unless it is said below, a deep level stays put while those edges move, so its depth changes by that edge's shift.", "The charges' crossing (+1/−1) lies 4.97 eV above the valence-band top.", "At a charge of +1, it has 4 O at 1.77 Å, where Mg had 4 O at 1.94 Å. At a charge of −1, it has 4 O at 1.72 to 1.81 Å, where Mg had 4 O at 1.94 Å, and lies 0.3 Å off the site, and one O atom has moved 1.1 Å off its site. At a charge of 0 the defect has the localised electron. 33% of its orbital is on one Ge, with 57% in all on three O nearby. The Ge's 4 bonds to O, of 1.74 to 1.80 Å, lengthen by between 0.09 and 0.19 Å. The Ge moves 0.32 Å relative to those neighbours.", "The following capture's numbers are only for information, and aren't settled, since the energy of one of its two charges isn't. At a charge of 0 the defect can capture a hole from the valence-band top, which frees 4.61 eV. The atoms then move, by 3.6 amu^½ Å in mass-weighted distance, and give 2.25 eV to phonons, so the emission peaks at 2.36 eV. Of that relaxation, 0.46 eV is the correction for the cell's size, mostly for the ions' polarisation beyond it. The motion and its forces are only those within the cell. By the forces that set off that motion, the phonons' mean energy is 53 meV, and so the Huang–Rhys factor is 42. That makes the band 0.82 eV wide at half its height in the cold, and 0.93 eV at 300 K. The two states' parabolas cross 0.62 eV up, which is the classical barrier to capture without light. Any error in HSE06's gap passes into these energies.", "At a charge of 0 the electron is loosely trapped. In our tests such ones came out up to 1.1 eV deeper than in HSE06, so that charge's energy and levels aren't settled.", "These numbers aren't settled, and are only for information. The charges that came out stable are +1, 0 and −1. With the Fermi level at the valence-band top, the formation energy came out at 0.62 eV at a charge of 0. A localised carrier's energy is from an orbital of the distorted cell without it, and moves with its band edge from r²SCAN to HSE06. Counted from the valence-band top, the runs put the level (+1/0) at 4.61 eV and the level (0/−1) at 5.33 eV.", "O₂ is taken as no richer than at 1000 K and 1 bar, and all else is at 0 K. With the Fermi level less than 3.99 eV above the valence-band top its energy is below zero, so it would form until it had pushed the Fermi level back.", "Only the nearest neighbours are listed, so longer bonds may be left out. HSE06 often makes so wide a gap too narrow, by a few tenths of an eV or, in the widest, by over 2 eV, so levels may lie further from one edge or both than is given, and one just inside the true gap may be missed. The edges' error also passes into the formation energies of charged states, and of those with a shallow or localised carrier."]}, "run_times": {"this_property": ["Our DFT code, r²SCAN single point (24 atoms, 24 k-points): 16 s on 4 vCPUs (AMD EPYC).", "Our DFT code, HSE06 single point with band energies (24 atoms, 16 k-points, bands at 2 k-points): 69 s on 16 vCPUs (AMD EPYC).", "Our DFT code, r²SCAN single point with band energies (24 atoms, 54 k-points, bands at 4 k-points): 33 s on 4 vCPUs (AMD EPYC).", "Our DFT code, r²SCAN DFPT Γ-point phonons, permittivity and Born charges with their ground state (24 atoms, 24 k-points, further k-points of its own for the field's response): 78 s on 16 vCPUs (AMD EPYC).", "pydefect, finite-size charge corrections, 13 runs: 2 to 3 s each on 4 vCPUs (AMD EPYC), summing to 31 s.", "Its runs, timed or not, include those on the perfect crystal, and any on an element, but not those behind its hull of competing phases."]}}